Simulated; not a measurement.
{"step": "HF* → F* + H*", "face": "NiSi₂(111)", "about": "Part of a network of reactions for the thermal atomic layer deposition of NiSi2 on itself. The slab was cut from the crystal at rev-vdW-DF2's lattice (a = 5.437 Å), and is 10.9 Å thick, with its lowest 50% of atoms held and Si outermost. In rev-vdW-DF2 it had the lowest surface energy of 18 endings of 9 low-index faces that aren't polar, each in its smallest cell, at chemical potentials midway between those of the film's equilibria with its two neighbouring solids. In rev-vdW-DF2's tests of this slab with Cl, CO and an adatom, a finer k-mesh than the energies' moved an energy of adsorption by up to 0.02 eV (2.5%), a wider cell (where the site was the same) by 0.009 eV (1.1%), and more held layers by 0.01 eV (1.2%), where the percentages are of those energies' mean size.", "method": "Plane-wave PAW DFT in our DFT code. rev-vdW-DF2 made the structures and vibrations, from starts that learned potentials proposed, and r²SCAN+rVV10, optB88-vdW and RPBE are single points on those structures. optB88-vdW is close kin to rev-vdW-DF2, so their agreement shows little, and RPBE has no dispersion, so it binds large fragments too weakly. A star marks what is adsorbed. Each fragment is alone in its cell on a clean face, where a film that grows is crowded and rough. Energies are electronic, with no zero-point energy unless they say so. The slab is Ni36Si72, with its lowest 54 atoms held, in a cell of 1.15 nm² by 27.5 Å, with a dipole correction. Its k-mesh is 2×2 shifted for structures and 3×3 shifted for energies, which are extrapolated from a Gaussian smearing of 0.2 eV. Each energy had a search for lower electronic states. rev-vdW-DF2's also tested for a magnet, and the other methods have spin only where it found one. Wavenumbers are with the slab held still, so by the reduced mass the stretch of a bond to one of its atoms is too low, by up to about half where that atom is much the lighter. Reactants and products are each at their lowest found, and apart, from runs that aren't among those timed here. Free molecules and solids were relaxed in rev-vdW-DF2 too, in cells and meshes of their own, and each method has one cutoff for them and the slab. Atoms count as bonded within 1.22 times the sum of their covalent radii plus 0.1 Å, and hollows of different stacking aren't told apart.", "search": "The learned potential PET-MAD began 18 scans and 40 guesses with the bonds half made, and refined the lowest, which it also tried at 24 other places. Another learned potential climbed from 32 copies of the lowest tops. DFT tried 2 of the lowest paths, and a lower one may exist. Moves between sites and conformers are taken to be faster than the step. One calculator jumped between all these structures, which is the likely cause of any warning on its trajectory's energy.", "known_errors": ["Against 15 barriers of small molecules on Ru, Rh, Ir and NiAl, derived from measurements (three are those of functionals that match molecular beams, one of them RPBE), the mean absolute error was 0.41 eV (46% of the mean size) in rev-vdW-DF2, 0.50 (55%) in r²SCAN+rVV10, 0.35 (39%) in optB88-vdW and 0.16 (18%) in RPBE. On average rev-vdW-DF2 put the 7 from the gas 0.56 eV (77%) too low, the 5 splittings on the surface 0.29 eV (31%) too low and the 3 recombinations 0.28 eV (22%) too high. In rev-vdW-DF2, 29 differences between them of over 0.2 eV (0.87 on average) were 58% off, and 86% had the right sign. So rev-vdW-DF2 missed our pass mark (0.2 eV and 25%, with differences under 50% off and 85% right in sign). RPBE met it. Trends between faces are barely tested. No measured case had a halogen, a precursor or a large ligand, or was on Mo or a silicide.", "A random 162 steps were searched again on PET-MAD alone, about three times as hard and from another seed. In rev-vdW-DF2 its top was over 0.1 eV lower (about 14% of a typical barrier) in 24, and that much higher in 11. Only 10 of the lower ones were converged saddles that lead to the products, and those were at most 0.5 eV lower.", "As a test of the program alone, VASP made r²SCAN+rVV10 single points on the same structures for 1099 steps of smaller fragments without spin. Its barriers differed from our DFT code's by a mean 0.004 eV (0.6% of their mean size), and by at most 0.03."], "outcome": "The top is a saddle that was converged on DFT's forces, with a negative curvature along its mode. DFT relaxations from its two sides gave the structures before and after it. Those could stop at 0.05 eV/Å, so either may be a shelf and no true minimum.", "top_above_the_reactants_eV": {"rev-vdW-DF2": 0.47, "r²SCAN+rVV10": 0.46, "optB88-vdW": 0.51, "RPBE": 0.65, "range": "0.19 eV, 36% of their mean size (0.05 eV without RPBE)"}, "top_above_the_free_molecule_eV": {"rev-vdW-DF2": 0.28, "r²SCAN+rVV10": 0.26, "optB88-vdW": 0.3, "RPBE": 0.59, "range": "0.33 eV, 92% of their mean size (0.04 eV without RPBE)", "signs": "agree"}, "reaction_energy_eV": {"rev-vdW-DF2": -1.61, "r²SCAN+rVV10": -1.89, "optB88-vdW": -1.7, "RPBE": -1.49, "range": "0.40 eV, 24% of their mean size (0.28 eV without RPBE)", "signs": "agree"}, "rates": {"about": "By transition-state theory, at kT/h over the highest in free energy of the top and the two sides, with no tunnelling, diffusion or count of equivalent paths. Where two fragments meet, a constant is per site, and is to be multiplied by both coverages. The adsorbate's atoms vibrate harmonically on a rigid slab, with imaginary modes and those under 50 cm⁻¹ raised to that, which understates the entropy of what is loosely bound.", "°C": [200, 300, 400], "forward": {"rev-vdW-DF2_zero_point_change_to_the_top_eV": -0.13, "rev-vdW-DF2_prefactor_over_the_top_at_300_°C_per_s": "3.4e+11", "log10_rate_constant_per_s": {"rev-vdW-DF2": [8.0, 8.6, 9.0], "r²SCAN+rVV10": [8.0, 8.6, 9.0], "optB88-vdW": [7.5, 8.2, 8.7], "RPBE": [6.0, 7.0, 7.7], "range": [2.0, 1.6, 1.3], "range_without_RPBE": [0.5, 0.4, 0.3]}}, "backward": {"rev-vdW-DF2_zero_point_change_to_the_top_eV": -0.1, "rev-vdW-DF2_prefactor_over_the_top_at_300_°C_per_s": "1.4e+13", "log10_rate_constant_per_s": {"rev-vdW-DF2": [-8.0, -4.3, -1.6], "r²SCAN+rVV10": [-10.9, -6.6, -3.6], "optB88-vdW": [-9.4, -5.4, -2.6], "RPBE": [-8.6, -4.7, -2.0], "range": [2.9, 2.3, 2.0], "range_without_RPBE": [2.9, 2.3, 2.0]}}, "from_the_gas": {"about": "Of an ideal gas that is trapped at every collision, and then either leaves or takes this step, on 15 sites a nm².", "collisions_per_site_and_s_at_10_Pa": [18000.0, 16000.0, 15000.0], "log10_chance_per_collision": {"rev-vdW-DF2": [-4.0, -3.6, -3.3], "r²SCAN+rVV10": [-3.8, -3.5, -3.2], "optB88-vdW": [-4.3, -3.8, -3.5], "RPBE": [-7.3, -6.3, -5.6], "range": [3.5, 2.8, 2.4], "range_without_RPBE": [0.5, 0.3, 0.3]}}}, "in_rev-vdW-DF2": {"apart": {"HF*": "no bond to the slab", "F*": "F to 1 Si", "H*": "H to 1 Si"}, "along_the_path": {"before": {"eV_against_the_top_on_the_structures_mesh": -0.45, "parting_F1–H2_Å": 0.95, "bonded": "no bond to the slab"}, "top": {"eV_against_the_top_on_the_structures_mesh": 0.0, "parting_F1–H2_Å": 1.17, "bonded": "F to 1 Si"}, "after": {"eV_against_the_top_on_the_structures_mesh": -1.3, "parting_F1–H2_Å": 2.25, "bonded": "F to 1 Si; H to 1 Ni and 1 Si"}}, "at_the_top": {"bonds_to_the_slab_Å": {"F1–Si(s)": [1.94]}, "own_bonds_Å": {"F1–H2": 1.17}, "bader_charge_e": -0.36, "bader_charges_e": {"F1": -0.75, "H2": 0.39}, "work_function_eV": {"clean": 4.74, "with_it": 4.79}, "largest_move_of_a_slab_atom_Å": 0.05, "wavenumbers_cm-1": "856i 65 190 435 479 1114", "structure_Å": "F1 0.00 0.00 1.73; H2 0.01 -0.97 1.09; Si(s) -0.01 0.82 -0.03"}}, "notes": ["No barrier was sought between the gas and its adsorbed state."], "run_times": ["a search for a fragment's poses with the learned potential PET-MAD (110 atoms): 602 s on 16 vCPUs (Intel Xeon).", "a search for a step's saddles with the learned potential PET-MAD (110 atoms): 2,044 s on 16 vCPUs (AMD EPYC).", "rev-vdW-DF2 search for a saddle and its ends in our DFT code, with the learned potential PET-MAD choosing the steps (110 atoms): 915 s on 16 vCPUs (AMD EPYC).", "rev-vdW-DF2 relaxation of a slab in our DFT code (108 atoms): 33 s on 16 vCPUs (AMD EPYC).", "rev-vdW-DF2 single point on a slab in our DFT code, with a search for lower electronic states, 3 runs (108 to 110 atoms): 26 to 305 s each on 16 vCPUs (AMD EPYC).", "r²SCAN+rVV10 single point on a slab in our DFT code, with a search for lower electronic states, 2 runs (108 to 110 atoms): 128 to 175 s each on 16 vCPUs (AMD EPYC).", "optB88-vdW single point on a slab in our DFT code, with a search for lower electronic states, 2 runs (108 to 110 atoms): 47 to 64 s each on 16 vCPUs (AMD EPYC).", "RPBE single point on a slab in our DFT code, with a search for lower electronic states, 2 runs (108 to 110 atoms): 45 to 59 s each on 16 vCPUs (AMD EPYC).", "searches for saddles and their ends with a learned potential, and not DFT (110 atoms): 6 s on one shared H100.", "rev-vdW-DF2 force constants of an adsorbate by finite differences in our DFT code (110 atoms): 499 s on 16 vCPUs (Intel Xeon)."]}